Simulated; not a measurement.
{"formula": "SrPtSn4", "space_group": "Cmcm", "property": "electric field gradients and quadrupole couplings", "method": {"name": "r²SCAN", "program": "dft", "known_error": "These runs use's own PAW data, which differ from the ground state's."}, "notes": ["The gradients are for atoms at rest. Vzz is the tensor's principal value of largest size. A coupling is the size of eQVzz/h, for the isotope's tabulated quadrupole moment Q (Stone, IAEA, INDC(NDS)-0833, 2021). A site's number counts its element's sites in the structure's order.", "Spin–orbit coupling is left out, which can move the gradients at and beside Pt and Sn. In our tests it moved some heavy elements' by next to nothing, and Bi's in Bi₂Se₃ by over half.", "We haven't compared a gradient at Pt with measurement, so the known error doesn't cover it.", "The remaining notes are on the crystal's structure and ground state.", "r²SCAN puts grey tin, the reference for Sn, about 0.1 eV per atom too far below white tin, the metal (against the real difference in Mehl et al., arXiv:2010.07168). So a metal's formation energy can be about 0.1 eV too high for each Sn atom, as our fit to measured intermetallics also finds, with a wide scatter. That changes its energy above the hull only where elemental Sn is a competing phase."], "caution": "Some of these results are doubtful; see the notes after them.", "structure": {"cell": {"a": 4.532, "b": 18.511, "c": 7.403}, "sites": [["Sr", "4c", 0, 0.3802, 0.25], ["Pt", "4c", 0, 0.7094, 0.25], ["Sn", "4a", 0, 0, 0], ["Sn", "4c", 0, 0.5639, 0.25], ["Sn", "8f", 0, 0.1889, 0.0358]], "relaxed_in": "r²SCAN", "starting_structure": "a calculated one from the Alexandria database"}, "values": {"sites": {"Sr": {"Vzz_1e21_V_per_m2": -2.08, "asymmetry": 0.24, "isotope": "87Sr", "quadrupole_coupling_size_MHz": 15.3, "highest_NQR_line_MHz": 2.55}, "Pt": {"Vzz_1e21_V_per_m2": 5.21, "asymmetry": 0.21, "Vzz_axis": "along b (towards a neighbouring Sn)"}, "Sn1": {"Vzz_1e21_V_per_m2": 7.7, "asymmetry": 0.7}, "Sn2": {"Vzz_1e21_V_per_m2": -11.9, "asymmetry": 0.6}, "Sn3": {"Vzz_1e21_V_per_m2": 11.6, "asymmetry": 0.05}}}, "ground_state": {"method": "r²SCAN", "program": "dft", "energy_above_hull_meV_per_atom": 73, "magnetic_order": "none"}, "notes_on_the_results": {"notes": ["At Pt, a coarser mesh of k-points changes the gradient by 10%.", "By Löwdin's projections in the DFT code, Pt's d orbitals hold 9.04 electrons, and dxy + dx²−y² − (dxz + dyz)/2 − dz² is −0.01, with z along the axis of Vzz. These counts move charge from anions to cations, so they compare only between sites with like neighbours, and to about 0.03 electron. A positive imbalance makes Vzz more positive, but uneven p orbitals, which aren't counted, often outweigh it.", "The gradient at Pt is what is left of large parts that cancel.", "At Sr, Sn1, Sn2 and Sn3, a coarser mesh of k-points may change the gradient by up to a quarter, or by 0.04 × 10²¹ V/m² where it is small."]}, "run_times": {"this_property": ["r²SCAN single point with electric field gradients (12 atoms, 756 k-points): 4.2 min on 4 vCPUs (Intel Xeon).", "r²SCAN single point with electric field gradients on a coarser k-mesh as a check (12 atoms, 360 k-points): 46 s on 4 vCPUs (Intel Xeon).", "r²SCAN single point (12 atoms, 360 k-points): 19 s on 16 vCPUs (AMD EPYC).", "Together these used 25 vCPU-minutes."]}}